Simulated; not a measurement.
{"formula": "Sc4CO", "space_group": "Imma", "property": "optical response and colour of a metal", "method": {"name": "r²SCAN", "program": "dft", "known_error": "In our tests on 21 metals, its reflectance near 633 nm missed the measured one by 4 percentage points in the median, but by 19 to 28 in copper, TiN and AuAl₂, and in an earlier test by 38 in VN."}, "notes": ["The spectrum is that of independent particles, without local fields or spin–orbit coupling. The free electrons' damping isn't calculated, but taken as 0.1 eV. The transitions between bands are smeared by 0.1 eV, and their lifetimes, which would smooth peaks and dips, are left out.", "A reflectance is a flat surface's at normal incidence, and the colour is that of its mirror reflection in daylight. They and ε are means over polarisations. The film is free-standing and has that mean ε, and the sunlight is AM1.5G. The sphere is far smaller than the wavelength, and a value for a range is a mean over photon energy. The dip is the lowest clear local minimum from 390 to 750 nm, and its place is only rough.", "The lowest plasmon is taken as the first energy at which ε₁ rises through zero with an ε₂ under 2, or under 5 if that zero is sharp. The strongest peak of energy loss can lie far higher. Over 8 eV ε₁ often grazes zero, so the plasmon can be many eV wide, and another zero could have counted. Its energy hasn't been tested against measurement."], "structure": {"cell": {"a": 6.513, "b": 6.589, "c": 9.14}, "sites": [["Sc", "8h", 0, 0.0117, 0.2447], ["Sc", "8i", 0.2376, 0.25, 0.0038], ["C", "4a", 0, 0, 0], ["O", "4c", 0.25, 0.25, 0.25]], "relaxed_in": "r²SCAN", "starting_structure": "a calculated one from the Alexandria database"}, "values": {"unscreened_plasma_energy_of_free_electrons_eV": 2.88, "least_unscreened_plasma_energy_over_polarisations_eV": 2.74, "polarisation_of_plasmon_and_onset": "none, as they are those of the mean ε", "lowest_plasmon_eV": 13.14, "interband_onset_eV": null, "reflectance_percent": {"450 nm": 28, "550 nm": 46, "633 nm": 44, "650 nm": 45}, "permittivity_at_633_nm": {"ε1": 0.12, "ε2": 11}, "dip_in_reflectance": {"wavelength_nm": 460, "reflectance_percent": 28}, "interband_ε2": {"0.5 eV": 26, "0.75 eV": 24, "1 eV": 26, "1.25 eV": 14, "1.5 eV": 14, "2 eV": 11, "3 eV": 6.7, "5 eV": 6.5}, "colour_CIELAB": {"L*": 72, "a*": -4, "b*": 18, "C*": 18}, "sunlight_absorbed_by_an_opaque_piece_percent": 54, "daylight_through_a_10_nm_film_percent": 43, "width_of_hyperbolic_range_eV": 0.0, "absorption_of_a_small_sphere_in_water_um2_per_um3": {"400 to 700 nm": 24, "700 to 1350 nm": 8.6}, "mean_interband_ε2_from_800_to_2500_nm": 20}, "ground_state": {"method": "r²SCAN", "program": "dft", "energy_above_hull_meV_per_atom": 48, "magnetic_order": "none"}, "notes_on_the_results": {"notes": ["The free electrons' plasma energy is 2.88 eV (2.9 along a, 3.0 along b and 2.7 along c). The mean ε₁ first rises through zero at 0.81 eV, but with an ε₂ of 24 that is too damped to count as a plasmon. The lowest zero that is sharp, or has little loss, is the plasmon at 13.14 eV. By axis, the lowest plasmons are: 6.60 eV (a zero at 0.64 eV is too damped) along a, none under 8 eV (a zero at 0.87 eV is too damped) along b and none under 8 eV (a zero at 0.84 eV is too damped) along c.", "Up to 8 eV, the mean ε₂ of the transitions between bands has local peaks of 7.3 at 4.1 eV and 5.3 at 6.7 eV. It is already over 1 at 0.3 eV, the lowest energy that is looked at, so no onset is given. A clear window, in which it stays under 1 just above the plasmon, is looked for only where the plasmon lies under 5 eV.", "At 633 nm, by axis, ε is −1.0 + 10i along a, 0.58 + 14i along b and 0.79 + 9.9i along c. Depending on the polarisation, it reflects 45% along a, 47% along b and 40% along c, a contrast of 7 points.", "Between 0.5 and 5 eV, a small sphere of it in water absorbs with its most prominent peak at 2.43 eV, where its cross-section for each volume is 34 μm² per μm³ and ε is −2.0 + 6.3i for the polarisation that absorbs most. By 5 eV that cross-section has risen further, to 52. The sphere's plasmon needs ε₁ near −3.5 and a small ε₂.", "From 1.59 eV to 2.58 eV, ε₁ is negative for one polarisation and positive for another, and that is the widest of several such stretches. But to count as hyperbolic it has to be larger in size than ε₂ in both, and no such range is 0.05 eV wide. Within that stretch it comes nearest at 1.74 eV, where ε is −2.7 + 14i along a, 2.7 + 15i along b and 0.07 + 13i along c."]}, "run_times": {"this_property": ["r²SCAN single point with independent-particle optics (12 atoms, 300 k-points, 150-point k-mesh for the optics, 154 bands, k·p interpolation between the k-points): 74 s on 4 vCPUs (AMD EPYC)."]}}